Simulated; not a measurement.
{"film": "amorphous In–Ga–Zn oxide (In:Ga:Zn = 1:1:2)", "defect": "an oxygen vacancy", "method": "Plane-wave PAW DFT in VASP 6.6.1, with the potentials In_d, Ga_d_GW, Zn, O and H, at 450 eV, in a periodic amorphous cell of about 72 metal atoms, made self-consistent at the one k-point (¼, ¼, ¼). Each run begins with a rough one in PBEsol, which in a charged cell gives a BRMIX warning, as it starts from neutral atoms. Every run is a single point at a structure that r²SCAN relaxed in our DFT code, in a cell that a learned potential had quenched. A defect's structure is a minimum from a search about one site. It needn't be the lowest there, nor its charge the stable one. The cell has one defect for about 100 O, and a uniform background cancels any charge. Its O are matched to the perfect film's by the least movement, which also names any vacant site, and a distance from the defect is from the nearest of that site and its H. r²SCAN and LAK are meta-GGAs, and HSE06 is a screened hybrid. A hyperfine coupling, as ESR or ENDOR sees it, is between the cell's one unpaired electron and a nucleus, with the atoms at rest, scalar relativity and no spin–orbit coupling. It has an isotropic (Fermi contact) part and a dipolar one, and its principal values include both. The core's polarisation is included for O, and left out for the metals. The nuclear g-factors are 5.586 for ¹H, −0.758 for ¹⁷O, 1.231 for ¹¹⁵In, 1.344 for ⁶⁹Ga and 0.350 for ⁶⁷Zn, from PySCF's table. An atom's spin is that within its own sphere, so the atoms' spins add up to less than one, and H's small sphere holds only about 37% of a neutral H atom's. The spread is the share of the atoms over which the spin lies, by the participation ratio of their spins' sizes. The pattern's standard deviation is that in field of all the ESR lines together, resolved splittings included, from the couplings of all the cell's In, Ga and H, taken as those isotopes, over all directions, at a g of 2 and in a much greater field. It isn't one line's width, and where one nucleus gives most of it, ESR may see separate lines. In, Ga and Zn count as bonded to O within 2.65, 2.35 and 2.5 Å, and to H within 2.45, 2.2 and 2.25, and H to O within 1.3.", "film's_making": "The film is modelled by 8 cubic, periodic and stoichiometric cells of 162 atoms, with no surface and no hydrogen of their own. A learned potential cooled each from a melt, at 30 K/ps from 1,900 to 700 K, at no pressure. Most compositions were cooled more slowly, but those like this one then tend to crystallise. r²SCAN relaxed the cells to zero pressure, though a cube keeps a shear stress of about 1 GPa, and aged them: it put a vacancy (neutral, and +2) or a proton at each O, or a hydride beside each metal atom, relaxed, undid that and relaxed again, and kept any form that was over 0.04 eV lower with no O–O or metal–metal bond. A wider search can still find lower ones. A sputtered or ALD film isn't made so, and its structure may differ.", "known_errors": "Such a form is almost never the stable one, and many sites have none. Of about 2,100, 99% lay over the mean of the two neighbouring charges in HSE06, and a neutral H atom by 1.7 to 3.2 eV. In eight small radicals in r²SCAN, each element's largest principal values were on average within 3% of those of PySCF with all electrons. In another, whose spin lies in a p orbital of O, r²SCAN's isotropic part there was 50% too large, and HSE06's 4%. At a Zn with spin in its d shell, the core's term that is left out can exceed the isotropic coupling. In six defects' cells in r²SCAN, four k-points moved the largest isotropic coupling by at most 3%, though in three the gap closed, so a larger cell, which wasn't tried, might not hold the electron so. LAK's and HSE06's values are at r²SCAN's structure, and would differ at their own. No second code has repeated a film.", "lab_check": "Against the largest principal values at ten nuclei, of interstitial Zn in ZnSe, H in CaF₂, muonium in MgO and the radicals ZnH, GaO and InO, HSE06's median miss was 5%, with eight within 30%, which passes our bars of 15% and three quarters. r²SCAN's was 5%, and LAK's 6%. But the only Ga and In among them, in GaO and InO, were 46 and 68% too small in HSE06, 30 and 44% in r²SCAN, and 10 and 12% in LAK. We found no measured coupling of a vacancy, or in a film.", "series": "Hyperfine couplings: oxygen vacancies in amorphous In–Ga–Zn oxide (In:Ga:Zn = 1:1:2)", "cell": {"name": "cell 3, site 109", "atoms_with_no_defect": "In18 Ga18 Zn36 O90", "side_Å": 12.61, "film's_density_g/cm³": 5.67}, "charge": "+1", "metals_about_the_vacant_site_in_the_perfect_film": "In2Zn2", "atoms_within_4_Å_of_the_defect_or_described_below,_by_their_numbers_in_this_cell,_xyz_in_Å": "the vacant site: 0.00 0.00 0.00; Zn 50: 1.19 -1.52 0.18; In 7: -0.24 0.96 1.69; In 16: -1.78 -0.35 -1.66; O 158: 1.62 -1.47 -1.70; O 135: -1.55 1.76 -1.50; O 157: 1.32 2.32 1.01; Zn 63: 2.31 1.81 -0.58; O 147: -3.11 -0.32 0.22; O 116: 2.68 -1.18 1.27; O 74: 0.35 -3.19 0.49; O 124: 1.54 1.71 -2.33; O 143: -1.63 -0.10 2.92; O 153: -1.86 2.47 1.38; O 127: -1.70 -2.45 -1.62; Ga 22: -0.04 2.59 -2.27; O 125: -0.53 -0.16 -3.51; Zn 61: 1.75 -0.17 -3.14; Zn 65: -2.60 -1.50 1.98; O 128: 1.04 1.02 3.43; Ga 25: -1.33 -3.54 -0.13; O 160: 3.82 0.75 -0.49; Zn 42: -3.54 1.44 0.95; In 12: 1.46 4.46 0.59", "electrons": "one more than O²⁻, OH⁻, H⁻ and H₂ need", "spin's_spread": {"r²SCAN": 0.052, "LAK": 0.049, "HSE06": 0.042}, "atom_with_the_most_spin_in_its_sphere": {"r²SCAN": "In 7", "LAK": "In 7", "HSE06": "In 7"}, "nuclei,_which_are_any_H_and_the_atoms_with_the_most_spin_or_contact_density": [{"nucleus": "¹¹⁵In of atom 7", "neighbours": "O at 2.13, 2.16, 2.18 and 2.24 Å; nearest metal Zn at 3.23 Å", "from_the_defect_Å": 1.96, "in_the_perfect_film": "O at 2.10, 2.11, 2.15, 2.17 and 2.19 Å; nearest metal Zn at 3.08 Å", "moved_from_there_Å": 0.17, "spin_in_s,_p_and_d": {"r²SCAN": "0.099 0.075 0.009", "LAK": "0.106 0.083 0.006", "HSE06": "0.117 0.076 0.010"}, "isotropic_coupling_MHz": {"r²SCAN": 3033, "LAK": 3046, "HSE06": 3277}, "principal_values_MHz": {"r²SCAN": [2954, 2956, 3190], "LAK": [2959, 2963, 3216], "HSE06": [3191, 3194, 3446]}}, {"nucleus": "¹⁷O of atom 143", "neighbours_(and_how_many_O_each_metal_has)": "Zn at 1.95 Å (5 O), Zn at 1.98 Å (4 O), In at 2.13 Å (4 O), Zn at 2.13 Å (4 O)", "from_the_defect_Å": 3.34, "in_the_perfect_film": "Zn at 1.95 Å (5 O), Zn at 1.99 Å (4 O), In at 2.10 Å (5 O), Zn at 2.12 Å (4 O)", "moved_from_there_Å": 0.03, "spin_in_s,_p_and_d": {"r²SCAN": "0.005 0.066 0.000", "LAK": "0.005 0.069 0.000", "HSE06": "0.006 0.065 0.000"}, "isotropic_coupling_MHz": {"r²SCAN": -47.3, "LAK": -49.4, "HSE06": -49.6}, "principal_values_MHz": {"r²SCAN": [-34.5, -34.6, -72.6], "LAK": [-37.1, -37.3, -73.8], "HSE06": [-36.6, -36.8, -75.4]}}, {"nucleus": "¹⁷O of atom 157", "neighbours_(and_how_many_O_each_metal_has)": "Zn at 1.95 Å (4 O), In at 2.18 Å (4 O), In at 2.19 Å (6 O), In at 2.23 Å (5 O)", "from_the_defect_Å": 2.85, "in_the_perfect_film": "Zn at 2.01 Å (4 O), In at 2.15 Å (6 O), In at 2.17 Å (5 O), In at 2.19 Å (5 O)", "moved_from_there_Å": 0.02, "spin_in_s,_p_and_d": {"r²SCAN": "0.006 0.049 0.000", "LAK": "0.006 0.053 0.000", "HSE06": "0.007 0.049 0.000"}, "isotropic_coupling_MHz": {"r²SCAN": -57.6, "LAK": -58.7, "HSE06": -60.8}, "principal_values_MHz": {"r²SCAN": [-48.1, -48.2, -76.5], "LAK": [-49.2, -49.4, -77.5], "HSE06": [-51.1, -51.1, -80.2]}}, {"nucleus": "⁶⁷Zn of atom 50", "neighbours": "O at 1.87, 1.90 and 1.93 Å; nearest metal Ga at 2.86 Å", "from_the_defect_Å": 1.94, "in_the_perfect_film": "O at 1.89, 1.92, 1.98 and 2.00 Å; nearest metal Zn at 2.84 Å", "moved_from_there_Å": 0.11, "spin_in_s,_p_and_d": {"r²SCAN": "0.006 0.023 0.014", "LAK": "0.004 0.023 0.016", "HSE06": "0.007 0.024 0.011"}, "isotropic_coupling_MHz": {"r²SCAN": 25.2, "LAK": 16.1, "HSE06": 28.6}, "principal_values_MHz": {"r²SCAN": [18.4, 20.1, 36.9], "LAK": [8.7, 10.5, 29.2], "HSE06": [22.2, 23.6, 39.9]}}, {"nucleus": "¹¹⁵In of atom 16", "neighbours": "O at 2.11, 2.12, 2.17, 2.24 and 2.31 Å; nearest metal In at 3.27 Å", "from_the_defect_Å": 2.46, "in_the_perfect_film": "O at 2.14, 2.15, 2.21, 2.30, 2.30 and 2.36 Å; nearest metal In at 3.35 Å", "moved_from_there_Å": 0.27, "spin_in_s,_p_and_d": {"r²SCAN": "0.005 0.005 0.003", "LAK": "0.003 0.004 0.004", "HSE06": "0.005 0.005 0.003"}, "isotropic_coupling_MHz": {"r²SCAN": 136, "LAK": 84, "HSE06": 133}, "principal_values_MHz": {"r²SCAN": [128, 129, 151], "LAK": [76, 77, 99], "HSE06": [124, 125, 149]}}, {"nucleus": "¹¹⁵In of atom 12", "neighbours": "O at 2.05, 2.12, 2.19, 2.22, 2.26 and 2.35 Å; nearest metal Zn at 3.02 Å", "from_the_defect_Å": 4.73, "in_the_perfect_film": "O at 2.06, 2.13, 2.14, 2.15, 2.21 and 2.47 Å; nearest metal Zn at 3.05 Å", "moved_from_there_Å": 0.14, "spin_in_s,_p_and_d": {"r²SCAN": "0.003 0.001 0.001", "LAK": "0.003 0.002 0.001", "HSE06": "0.003 0.002 0.001"}, "isotropic_coupling_MHz": {"r²SCAN": 95.2, "LAK": 78.7, "HSE06": 87.4}, "principal_values_MHz": {"r²SCAN": [92.6, 93.2, 99.7], "LAK": [76.0, 76.6, 83.4], "HSE06": [84.6, 85.2, 92.2]}}], "ESR_pattern's_standard_deviation_mT": {"whole": {"r²SCAN": 312.1, "LAK": 313.2, "HSE06": 337.0}, "without_the_nucleus_that_adds_most": {"r²SCAN": 19.8, "LAK": 14.7, "HSE06": 18.6}}, "run_times": ["r²SCAN single point with spin, and hyperfine couplings, in VASP (161 atoms): 2,651 s on 16 vCPUs (AMD EPYC).", "LAK single point with spin, and hyperfine couplings, in VASP (161 atoms): 1,140 s on 16 vCPUs (Intel Xeon).", "HSE06 single point with spin, and hyperfine couplings, in VASP (161 atoms): 3,385 s on 32 vCPUs (Intel Xeon)."]}